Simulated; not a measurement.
{"molecule": "GaMe(dmae)", "what": "The cross section and rate for the ionisation of (2-dimethylaminoethoxo)(methyl)gallium by electrons, with its polarisability, in the gas", "formula": "C5H13GaNO", "ligands": {"Me": "methyl", "dmae": "2-dimethylaminoethoxo"}, "about": "Each species is calculated as one molecule in vacuum, in its lowest form found. Molecules are chosen to fill series, and some have never been made.", "series": ["The ions of MMe(dmae), in the gas", "The ions of GaMeX, in the gas", "The ions of GaMeₙ(dmae), in the gas"], "method": {"structure": "The lowest form found of the neutral, a doublet, from starts that the learned potential OrbMol-v2 proposed. It was relaxed in ωB97X-D3(BJ), in PySCF.", "cross_section": "The binary-encounter-Bethe (BEB) model of Kim and Rudd (Phys. Rev. A 50, 3954), a formula with no fitted constant, on the binding and kinetic energies of Hartree–Fock orbitals from PySCF 2.15.1. Those are in def2-TZVP. The level with the largest share (99%) of the orbital that ωB97X-D3(BJ)'s ion lacks is moved to ωB97M-V's vertical ionisation energy, as is any that lies above that, and the others keep Hartree–Fock's energies, which are often too deep. The rates depend strongly on those levels, so they're rougher than the peak. It's the total over all the ions that a collision gives, but leaves out excitation followed by autoionisation. Orbitals of like energies are listed together. Atoms beyond Ne have that basis uncontracted, and SBKJC core potentials, after Huo and Kim (Chem. Phys. Lett. 319, 576). Ionisation from those cores is left out.", "on_G₀W₀'s_levels": "The same sum, on ωB97X-D3(BJ)'s orbitals in that basis, with their binding energies from PySCF's G₀W₀ (density-fitted, by analytic continuation), and with no level moved. Each estimates a band of the photoelectron spectrum, without spin–orbit coupling, though beyond about 20 eV a real band often breaks up into satellites. Levels that DFT puts deeper than 40 eV only keep DFT's energies, and are marked so. A level's make-up is Löwdin's, in the free atoms' orbitals. Each spin has levels of its own, which only roughly stand for the ion's multiplets.", "dipole_and_polarisability": "ωB97M-V without its VV10 term, in PySCF, with all electrons in x2c-TZVPPall and diffuse functions. The polarisability is the electronic part alone, from the dipole in small static fields."}, "checks_against_measurements": ["On 13 measured peak cross sections of main-group molecules (etchants, CO2 and halides of Si, Ga, Ge and Sn), BEB on Hartree–Fock's levels is off by a mean of 1.54 Å² (20.6%), and it misses the limits that were set beforehand (20% in values, 50% in their differences, and 85% of those with the right sign). Its mean signed error is -9.8%, and its largest is 3.71 Å². Its differences between related molecules are 38% off, and 10 of the 11 that are clearly not zero have the right sign. On those 13, BEB on G₀W₀'s levels is off by 22.7%, and misses the limits too. On 7 more (alcohols, oxides of nitrogen and C2H2), which are too few to judge, the two are off by 12.5% and 20.6%, or 16.1% and 19.5% with a rough value for SiMe4.", "The rates, and the cross sections away from the peak, aren't checked.", "On 240 measured photoelectron bands up to 20 eV, of 50 small closed-shell molecules with no metal (matched in order), G₀W₀ is off by a mean of 0.24 eV (1.6%) and at most 1.0 eV, which passes the limit of 3% that was set beforehand. On 58 measured first bands of closed shells, many with heavy atoms, G₀W₀ is off by a mean of 0.15 eV (1.3%) and at most 0.5 eV, which passes the limit of 3% that was set beforehand. Radicals' aren't checked.", "On 16 measured polarisabilities (of hydrides, halides, three metallocenes and OsO4), ωB97M-V is off by a mean of 0.31 Å³ (3.6%), which passes the limit of 6% that was set beforehand, as do its trends. It had no case like this one, so this counts as unchecked."], "vertical_ionisation_energy_eV": {"ωB97M-V": 6.33, "PBE0-D3(BJ)": 6.3, "r²SCAN-D4": 6.35, "B2GP-PLYP-D3(BJ)": 6.26}, "Hartree–Fock_orbitals_[binding_eV,kinetic_eV,electrons]": [[7.1, 27.3, 1, "moved to the ionisation energy"], [10.1, 43.5, 1], [10.7, 50.0, 2], [11.3, 51.6, 2], [11.6, 49.1, 1], [12.5, 39.7, 1], [13.0, 38.7, 1], [14.1, 31.1, 5], [14.3, 28.6, 1], [14.4, 38.7, 2], [14.9, 30.9, 2], [15.4, 40.9, 2], [15.8, 28.2, 2], [16.1, 34.6, 2], [16.7, 33.9, 2], [17.8, 33.8, 2], [18.5, 29.9, 2], [19.0, 29.5, 2], [21.8, 41.1, 2], [24.0, 41.4, 2], [24.4, 36.2, 2], [26.8, 37.2, 2], [27.4, 44.7, 2], [30.7, 346.3, 10], [34.4, 63.4, 2], [35.4, 63.4, 2], [121.9, 166.7, 6], [177.8, 88.6, 2], [306.3, 436.0, 10], [424.9, 601.9, 2], [557.5, 794.5, 2]], "BEB_cross_section_Å²": {"8 eV": 0.368, "10 eV": 0.77, "12 eV": 1.35, "15 eV": 2.76, "20 eV": 6.57, "30 eV": 12.6, "50 eV": 18.1, "70 eV": 19.5, "100 eV": 19.2, "200 eV": 15.7, "500 eV": 9.5, "1000 eV": 5.87}, "its_peak": {"eV": 79, "Å²": 19.6}, "BEB_rate_coefficient_for_Maxwellian_electrons_m³_per_s": {"kT = 2 eV": {"value": 1e-15, "with_the_methods'_highest_and_lowest_ionisation_energies": [1e-15, 1.1e-15]}, "kT = 3 eV": {"value": 5.2e-15, "with_the_methods'_highest_and_lowest_ionisation_energies": [5.2e-15, 5.4e-15]}, "kT = 5 eV": {"value": 2.7e-14, "with_the_methods'_highest_and_lowest_ionisation_energies": [2.7e-14, 2.7e-14]}, "kT = 10 eV": {"value": 1.3e-13, "with_the_methods'_highest_and_lowest_ionisation_energies": [1.3e-13, 1.3e-13]}}, "on_G₀W₀'s_levels": {"G₀W₀_levels_[binding_eV,kinetic_eV,electrons,make-up]": [[6.5, 31.7, 1, "41% Ga 4p, 26% Ga 4s"], [9.1, 56.0, 1, "62% O 2p"], [9.4, 56.3, 1, "63% O 2p"], [9.6, 52.7, 1, "55% O 2p, 23% C 2p"], [9.9, 56.1, 1, "59% O 2p"], [10.1, 49.9, 1, "33% N 2p, 23% C 2p"], [10.4, 46.3, 1, "36% N 2p, 28% C 2p"], [11.6, 42.0, 1, "34% C 2p"], [12.0, 42.7, 1, "37% C 2p"], [13.1, 35.2, 2, "52% C 2p, 32% H 1s"], [13.4, 30.1, 4, "56% C 2p, 35% H 1s"], [13.4, 39.7, 1, "46% C 2p, 23% H 1s"], [13.5, 34.2, 1, "50% C 2p, 29% H 1s"], [14.0, 31.3, 2, "56% C 2p, 37% H 1s"], [14.3, 39.5, 2, "40% C 2p, 26% O 2p"], [14.8, 29.2, 2, "57% C 2p, 35% H 1s"], [14.9, 34.5, 2, "56% C 2p, 24% H 1s"], [15.4, 34.9, 2, "51% C 2p, 22% H 1s"], [16.5, 35.5, 2, "47% C 2p, 20% H 1s"], [17.2, 30.5, 4, "49% C 2p, 21% N 2p"], [19.5, 45.4, 2, "29% H 1s, 26% C 2p"], [21.4, 42.7, 1, "43% C 2s, 34% H 1s"], [21.4, 48.5, 3, "37% C 2s, 32% H 1s"], [23.8, 70.2, 1, "42% C 2s, 27% H 1s"], [23.8, 88.1, 1, "39% C 2s, 25% H 1s"], [24.0, 196.0, 2, "48% Ga 3d, 22% C 2s"], [24.7, 198.0, 2, "51% Ga 3d, 22% C 2s"], [24.7, 334.1, 8, "94% Ga 3d"], [29.1, 67.1, 2, "42% O 2s"], [29.9, 51.7, 2, "29% N 2s, 25% C 2s"], [103.9, 165.6, 6, "100% Ga 3p", "DFT's"], [154.8, 87.9, 2, "99% Ga 3s", "DFT's"], [280.3, 435.5, 10, "99% C 1s", "DFT's"], [393.7, 601.4, 2, "100% N 1s", "DFT's"], [521.3, 793.9, 2, "100% O 1s", "DFT's"]], "BEB_cross_section_Å²": {"8 eV": 0.292, "10 eV": 0.756, "12 eV": 1.66, "15 eV": 3.63, "20 eV": 8.22, "30 eV": 15.0, "50 eV": 20.8, "70 eV": 22.1, "100 eV": 21.7, "200 eV": 17.6, "500 eV": 10.7, "1000 eV": 6.59}, "its_peak": {"eV": 76, "Å²": 22.1}, "BEB_rate_coefficient_for_Maxwellian_electrons_m³_per_s": {"kT = 2 eV": 1.1e-15, "kT = 3 eV": 6.2e-15, "kT = 5 eV": 3.3e-14, "kT = 10 eV": 1.6e-13}, "agreement": "Its first level, at 6.46 eV, is 2% above ωB97M-V's vertical ionisation energy. Its peak is 13% above that on Hartree–Fock's levels, and its rate at kT = 3 eV is 17% above theirs."}, "in_ωB97M-V": {"dipole_moment_D": 4.9, "mean_polarisability_Å³": 16.6}, "atoms_in_ωB97X-D3(BJ)_Å": "Ga 0.000 0.000 0.000; C -0.540 0.799 -1.754; H 0.060 1.702 -1.957; H -0.422 0.088 -2.586; H -1.599 1.097 -1.709; O 0.389 1.295 1.283; C 1.724 1.328 1.677; C 2.635 0.977 0.497; N 2.166 -0.275 -0.136; C 2.555 -1.455 0.650; C 2.640 -0.403 -1.518; H 1.925 0.642 2.527; H 1.999 2.341 2.029; H 2.549 1.774 -0.257; H 3.697 0.888 0.793; H 3.655 -1.555 0.688; H 2.164 -1.370 1.672; H 2.123 -2.357 0.194; H 2.209 -1.309 -1.970; H 2.313 0.466 -2.103; H 3.742 -0.474 -1.558", "run_times": ["ωB97X-D3(BJ) relaxations of a neutral species, with its vibrations, and its single points in four functionals and with spin–orbit coupling, and its ions at that structure, its Hartree–Fock orbitals and its dipole in small fields, in PySCF (21 atoms): 1,537 s on 8 vCPUs (Intel Xeon).", "ωB97X-D3(BJ) single points of a neutral and its cation, with the neutral's Hartree–Fock orbitals and G0W0 levels, in PySCF (21 atoms): 505 s on 8 vCPUs (AMD EPYC)."]}